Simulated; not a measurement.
{"formula": "NbO(AsO4)", "space_group": "Pna2_1", "property": "band gap", "method": {"name": "HSE06, without phonons or spin–orbit coupling, but for the values that name the coupling", "program": "dft"}, "notes": ["HSE06's band edges were sought on its k-mesh, at points where the ground state's bands lie at or near their edges, and where its own levels pointed to a narrower gap. So a place that symmetry doesn't fix is usually taken from those bands, and is only rough.", "Coordinates of k are in the reciprocal axes of the conventional cell."], "structure": {"cell": {"a": 11.647, "b": 6.798, "c": 5.426}, "sites": [["Nb", "4a", 0.0591, 0.1593, 0], ["As", "4a", 0.1541, 0.4686, 0.4791], ["O", "4a", 0.0101, 0.0314, 0.2897], ["O", "4a", 0.0853, 0.6842, 0.5049], ["O", "4a", 0.1123, 0.3106, 0.6968], ["O", "4a", 0.1339, 0.3798, 0.1958], ["O", "4a", 0.2049, 0.0129, 0.0116]], "relaxed_in": "r²SCAN", "starting_structure": "a guess, made by putting other elements into another crystal's structure, and relaxing or resizing it with learned potentials"}, "values": {"band_gap_eV": 4.39, "gap_type": "indirect", "valence_top_at": "near k = (0.5, 0.5, 0.08)", "conduction_bottom_at": "Γ", "least_direct_gap_eV": 4.43, "least_direct_gap_at": "Γ", "band_gap_with_spin_orbit_eV": 4.38}, "ground_state": {"method": "r²SCAN", "program": "dft", "energy_above_hull_meV_per_atom": 7, "band_gap_eV": 3.34, "magnetic_order": "none"}, "notes_on_the_results": {"notes": ["The gap with spin–orbit coupling is HSE06's, less the 0.01 eV that the coupling takes from the gap in r²SCAN on this structure.", "The remaining notes are on the crystal's structure and ground state.", "The crystal lies 7 meV per atom above another structure of this formula, one from OQMD in space group P4/n."], "on_the_method": {"known_error": "In our tests on 35 oxides of early transition metals to which it gave over 4 eV, HSE06's gap was always wider than the measured one, mostly an edge of absorption, by 1.0 eV on average."}}, "run_times": {"this_property": ["HSE06 single point with band energies (28 atoms, 18 k-points, bands at 9 k-points): 47 s on 16 vCPUs (AMD EPYC).", "r²SCAN+SOC single point with band energies (28 atoms, 24 k-points, with a search for the band edges over many further k-points): 2.2 min on 16 vCPUs (AMD EPYC).", "Together these used 47 vCPU-minutes.", "Of these, the runs added for a study of the band edges with spin–orbit coupling (methods run: r²SCAN+SOC) used 35 vCPU-minutes.", "A calculation may also rest on runs that weren't added for it."]}}